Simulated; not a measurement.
{"property": "binding energies and charge levels of a defect pair", "host": "monoclinic HfO₂", "formula": "HfO2", "space_group": "P2_1/c", "defect": "F on a site of O next to an interstitial N", "symbol": "F_O–N_i", "method": "The defects' values and the gaps are calculated by DFT, and not measured. The main ones are the hybrid HSE06's, with PBE0's and r²SCAN's beside them where those were obtained. The program is the DFT code, a plane-wave PAW code, at 420 eV, with one mean-value k-point in each supercell. In every functional the cell is held at r²SCAN's lattice, and the host's sites and the distances between them are r²SCAN's. At each charge r²SCAN relaxed many starts in the small cell (sites, bonds made or broken, spins and random moves), and the best of those in the main cell. HSE06 then relaxed the best few at the charges that might be stable, with further starts where a carrier might settle on one atom. PBE0, whose gap is wider, relaxed HSE06's lowest states again. Charged cells have Kumagai and Oba's correction (Phys. Rev. B 89, 195205), by our own code, with the static permittivity. Band edges are the perfect crystal's in the same functional, a hybrid's from a coarse mesh plus r²SCAN's change to a fine one, and they aren't shifted to the measured gap. As a check of the size, r²SCAN's lowest structures were relaxed again in the large cell. There is no spin–orbit coupling, dispersion term or vibrational energy. Each run's spin is collinear and fixed. Open shells with no net spin were tried only on dangling bonds in a covalent crystal, or where some moments had turned over by themselves. Holes on separate anions were mostly tried only with parallel spins, so their net spin is undecided.", "known_error": "Against 60 measured levels of pairs, most of them in Si and none a deep one in an oxide, this method's HSE06 missed by 0.09 eV on average and by at most 0.42, so close levels or spins may be in the wrong order, and 14 of the 60 came out metastable or at or beyond a band's edge. Against 18 measured binding energies HSE06 missed by 0.21 eV on average and by at most 0.74, nearly always binding too strongly. Other functionals' values weren't checked against measurements. Levels in wide-gap oxides and nitrides are probably less sure, since they move with the share of exact exchange. The large cell moved about 95% of r²SCAN's levels and bindings by 0.09 eV or less, though it tends to move a layered host's further. Searching 61 defects again, with three times the random moves, found a lower state in HSE06 for 5 of them, by 0.2 to 0.5 eV, and at 7 of 183 stable charges.", "definitions": "The two parts are nearest neighbours of their kinds of site, and an interstitial lies beside its partner or on an atom beside it. A binding energy is the separate parts' energy less the pair's, so it's positive where they attract. At a fixed charge the parts share it in the cheapest way that their counted states allow, which may leave a hole (h⁺) or an electron (e⁻) to the crystal. At a given Fermi level each has its own stable charge, and electrons come and go at that level. A neutral defect is the lowest of its neutral state and its charged ones with their carriers given to the crystal, at the band's edge or self-trapped. Each charge has the lowest sites, shape and spin that were found for it, so a level may join states on unlike sites. Levels are thermodynamic. Stable charges, structures and unlabelled values are HSE06's. A level at or just beyond an edge is of a localised state, and may lie inside the real gap, above all where HSE06's is too narrow. Another functional's values are for the same charges, from its own valence band, and may lie outside its own gap. They're left out where no such state was obtained in it, or its lowest isn't counted. A state isn't counted if a carrier has over 30% of its weight spread on the far half of the atoms, so shallow, hydrogen-like levels are missing, and such a donor or acceptor shows as charged across the gap. Nor is one in which the host breaks down at an extreme charge, by joining its anions with more holes than the parts bring or by further atoms leaving their sites, though most that have a milder charge's shape do count, as do most pairs with v_O at +2. Such states weren't searched in full. A state's energy is its cell's less the perfect cell's, with its electrons exchanged at the valence band's top and no reservoir for its atoms. Its nearest atoms are in Å from its middle. An atom's moment is the spin in its share of the cell, which can be a neighbour's dangling bond's. A small v is a vacancy.", "notes_with_values_in_HSE06_unless_they_name_another_method": ["Some of these results are doubtful; see the notes after them."], "band_gap_eV": {"HSE06": 5.69, "PBE0": 6.45, "r2SCAN": 4.59}, "binding_energies": {"at_fixed_charge": [{"reaction": "F_O(+1) + N_i(+3) → F_O–N_i(+4)", "binding_eV": {"HSE06": -0.37, "PBE0": -0.37, "r2SCAN": -0.37, "r2SCAN_in_the_large_cell": -0.37}}, {"reaction": "F_O(+1) + N_i(+2) → F_O–N_i(+3)", "binding_eV": {"HSE06": -0.2, "PBE0": -0.2, "r2SCAN": -0.2, "r2SCAN_in_the_large_cell": -0.2}}, {"reaction": "F_O(+1) + N_i(+1) → F_O–N_i(+2)", "binding_eV": {"HSE06": -0.07, "PBE0": -0.07, "r2SCAN": -0.07, "r2SCAN_in_the_large_cell": -0.06}}, {"reaction": "F_O(+1) + N_i(-1) → F_O–N_i(0)", "binding_eV": {"HSE06": 0.58, "PBE0": 0.58, "r2SCAN": 0.56, "r2SCAN_in_the_large_cell": 0.57}}, {"reaction": "F_O(+1) + N_i(-3) → F_O–N_i(-2)", "binding_eV": {"HSE06": 1.49, "PBE0": 1.49, "r2SCAN": 1.44, "r2SCAN_in_the_large_cell": 1.43}}], "by_fermi_level_in_HSE06": [{"fermi_level": "the host's own trapped hole's", "reaction": "F_O(+1) + N_i(+3) → F_O–N_i(+4)", "binding_eV": {"HSE06": -0.37}}, {"fermi_level": "mid-gap", "reaction": "F_O(+1) + N_i(-1) → F_O–N_i(0)", "binding_eV": {"HSE06": 0.58}}, {"fermi_level": "the conduction band's bottom", "reaction": "F_O(-1) + N_i(-3) → F_O–N_i(-2) + 2 e⁻", "binding_eV": {"HSE06": 1.29}}], "between_neutral_defects_in_HSE06": {"binding_eV": {"HSE06": 3.53}, "with_their_carriers_in_the_crystal": []}}, "stable_charges_in_HSE06": [4, 3, 2, 0, -2], "charge_transition_levels": [{"transition": "(+4/+3)", "above_valence_band_eV": {"HSE06": 0.76, "PBE0": 1.14, "r2SCAN": 0.08, "r2SCAN_in_the_large_cell": 0.08}, "below_conduction_band_in_HSE06_eV": 4.92}, {"transition": "(+3/+2)", "above_valence_band_eV": {"HSE06": 1.87, "PBE0": 2.25, "r2SCAN": 1.06, "r2SCAN_in_the_large_cell": 1.06}, "below_conduction_band_in_HSE06_eV": 3.82}, {"transition": "(+2/0)", "above_valence_band_eV": {"HSE06": 2.22, "PBE0": 2.6, "r2SCAN": 1.43, "r2SCAN_in_the_large_cell": 1.44}, "below_conduction_band_in_HSE06_eV": 3.47}, {"transition": "(0/-2)", "above_valence_band_eV": {"HSE06": 3.3, "PBE0": 3.69, "r2SCAN": 2.48, "r2SCAN_in_the_large_cell": 2.49}, "below_conduction_band_in_HSE06_eV": 2.38}], "levels_of_metastable_charges_between": [{"transition": "(+2/+1)", "above_valence_band_eV": {"HSE06": 2.22, "PBE0": 2.6, "r2SCAN": 1.34, "r2SCAN_in_the_large_cell": 1.35}, "below_conduction_band_in_HSE06_eV": 3.47}, {"transition": "(+1/0)", "above_valence_band_eV": {"HSE06": 2.22, "PBE0": 2.61, "r2SCAN": 1.52, "r2SCAN_in_the_large_cell": 1.52}, "below_conduction_band_in_HSE06_eV": 3.47}, {"transition": "(0/-1)", "above_valence_band_eV": {"HSE06": 3.98, "r2SCAN": 3.01}, "below_conduction_band_in_HSE06_eV": 1.71}, {"transition": "(-1/-2)", "above_valence_band_eV": {"HSE06": 2.63, "r2SCAN": 1.95}, "below_conduction_band_in_HSE06_eV": 3.06}], "levels_at_or_just_beyond_an_edge_in_HSE06": [{"transition": "(-2/-4)", "above_valence_band_eV": {"HSE06": 5.78, "PBE0": 6.18, "r2SCAN": 4.97, "r2SCAN_in_the_large_cell": 4.97}, "below_conduction_band_in_HSE06_eV": -0.1, "below_conduction_band_in_PBE0_eV": 0.27}], "parts_alone": {"F_O": {"stable_charges_in_HSE06": [1, 0, -1], "charge_transition_levels": [{"transition": "(+1/0)", "above_valence_band_eV": {"HSE06": 5.53, "PBE0": 5.93}, "below_conduction_band_in_HSE06_eV": 0.16}, {"transition": "(0/-1)", "above_valence_band_eV": {"HSE06": 5.65, "PBE0": 6.05}, "below_conduction_band_in_HSE06_eV": 0.04}]}, "N_i": {"stable_charges_in_HSE06": [3, 2, 1, 0, -1, -3], "charge_transition_levels": [{"transition": "(+3/+2)", "above_valence_band_eV": {"HSE06": 0.93, "PBE0": 1.31, "r2SCAN": 0.24, "r2SCAN_in_the_large_cell": 0.25}, "below_conduction_band_in_HSE06_eV": 4.75}, {"transition": "(+2/+1)", "above_valence_band_eV": {"HSE06": 2.0, "PBE0": 2.38, "r2SCAN": 1.19, "r2SCAN_in_the_large_cell": 1.19}, "below_conduction_band_in_HSE06_eV": 3.69}, {"transition": "(+1/0)", "above_valence_band_eV": {"HSE06": 2.51, "PBE0": 2.89, "r2SCAN": 1.64, "r2SCAN_in_the_large_cell": 1.66}, "below_conduction_band_in_HSE06_eV": 3.18}, {"transition": "(0/-1)", "above_valence_band_eV": {"HSE06": 2.57, "PBE0": 2.96, "r2SCAN": 1.85, "r2SCAN_in_the_large_cell": 1.84}, "below_conduction_band_in_HSE06_eV": 3.12}, {"transition": "(-1/-3)", "above_valence_band_eV": {"HSE06": 3.76, "PBE0": 4.15, "r2SCAN": 2.92, "r2SCAN_in_the_large_cell": 2.92}, "below_conduction_band_in_HSE06_eV": 1.93}], "levels_of_metastable_charges_between": [{"transition": "(-1/-2)", "above_valence_band_eV": {"HSE06": 4.48, "r2SCAN": 3.51}, "below_conduction_band_in_HSE06_eV": 1.21}, {"transition": "(-2/-3)", "above_valence_band_eV": {"HSE06": 3.04, "r2SCAN": 2.33}, "below_conduction_band_in_HSE06_eV": 2.65}]}}, "states": [{"method": "HSE06", "charge": 4, "stable_for_fermi_levels_eV": [0.0, 0.76], "net_spin_μB": 0, "structure": "One N lies between the sites, with 2 O at 1.24 to 1.25 Å and 2 Hf at 2.48 to 2.70 Å. One F lies on a 3-fold site of O, with 3 Hf at 2.14 to 2.33 Å, 1 N at 2.49 Å and 5 O at 2.49 to 2.64 Å. Those two atoms are 2.49 Å apart.", "energy_eV": {"HSE06": -628.288}, "of_which_Kumagai_Oba_correction_eV": 1.738, "nearest_atoms": ["N -0.08 1.01 0.72", "F 0.08 -1.01 -0.72", "O -0.38 0.11 1.52", "O -0.70 2.07 0.97", "Hf -1.80 -2.04 -0.86", "Hf 1.29 0.73 -1.33", "Hf 0.91 -1.77 1.32", "O 1.96 2.17 0.12", "O -0.49 1.74 -1.58", "O 2.26 -0.42 0.33", "O -0.93 -2.51 1.07", "O 0.49 -0.03 -3.13", "O -0.50 -3.46 -1.52", "Hf -2.50 1.01 1.91", "O 1.39 2.16 2.72", "O -2.31 -0.52 -2.22", "O 1.87 -3.09 0.12"], "next_state_found": {"method": "HSE06", "higher_by_eV": {"HSE06": 0.16}, "net_spin_μB": 0, "structure": "One N lies between the sites, with 2 O at 1.24 to 1.25 Å and 3 Hf at 2.54 to 2.93 Å. One F lies on a 3-fold site of O, with 3 Hf at 2.17 to 2.28 Å, 5 O at 2.47 to 2.73 Å and 1 N at 2.49 Å. Those two atoms are 2.49 Å apart."}}, {"method": "HSE06", "charge": 3, "stable_for_fermi_levels_eV": [0.76, 1.87], "net_spin_μB": 1, "structure": "One F lies on a 3-fold site of O, with 3 Hf at 2.14 to 2.31 Å, 1 N at 2.49 Å and 5 O at 2.50 to 2.72 Å. One N lies between the sites, with 2 O at 1.34 to 1.35 Å and 3 Hf at 2.42 to 2.94 Å. Those two atoms are 2.49 Å apart. Its largest moments, in μB, are 0.67 on N, 0.15 on O and 0.12 on O.", "energy_eV": {"HSE06": -627.525}, "of_which_Kumagai_Oba_correction_eV": 1.01, "nearest_atoms": ["F -0.07 1.01 0.72", "N 0.07 -1.01 -0.72", "O 0.37 -0.15 -1.70", "O 0.70 -2.18 -0.98", "Hf 1.81 2.02 0.86", "Hf -1.24 -0.76 1.30", "Hf -0.88 1.70 -1.34", "O -1.97 -2.20 -0.10", "O -2.26 0.40 -0.34", "O 0.49 -1.80 1.62", "O 0.95 2.51 -1.05", "Hf 2.42 -1.03 -1.85", "O -0.46 0.01 3.13", "O 0.53 3.45 1.54", "O -1.42 -2.19 -2.72", "O -1.84 3.06 -0.13", "O 2.33 0.50 2.23", "Hf -0.93 -3.74 -1.33"], "next_state_found": {"method": "HSE06", "higher_by_eV": {"HSE06": 0.19}, "net_spin_μB": 1, "structure": "One F lies on a 3-fold site of O, with 3 Hf at 2.16 to 2.27 Å, 5 O at 2.47 to 2.71 Å and 1 N at 2.48 Å. One N lies between the sites, with 2 O at 1.34 to 1.35 Å and 4 Hf at 2.44 to 2.95 Å. Those two atoms are 2.48 Å apart. Its largest moments, in μB, are 0.66 on N, 0.15 on O and 0.12 on O."}}, {"method": "HSE06", "charge": 2, "stable_for_fermi_levels_eV": [1.87, 2.22], "net_spin_μB": 0, "structure": "One F lies on a 3-fold site of O, with 3 Hf at 2.14 to 2.30 Å, 1 N at 2.47 Å and 4 O at 2.50 to 2.63 Å. One N lies between the sites, with 2 O at 1.43 to 1.48 Å and 2 Hf at 2.17 to 2.49 Å. Those two atoms are 2.47 Å apart.", "energy_eV": {"HSE06": -625.66}, "of_which_Kumagai_Oba_correction_eV": 0.49, "nearest_atoms": ["F -0.27 1.01 0.65", "N 0.27 -1.01 -0.65", "O 0.49 -2.36 -1.09", "O 0.09 -0.21 -1.87", "Hf 1.63 2.00 0.79", "Hf 2.09 -1.01 -1.83", "Hf -1.38 -0.79 1.20", "Hf -1.05 1.63 -1.43", "O 0.27 -1.90 1.62", "O -2.43 0.37 -0.42", "O 0.77 2.49 -1.12", "O 0.34 3.43 1.47", "O -0.63 -0.01 3.04", "O -2.13 -2.21 -0.19", "O -2.03 3.02 -0.20", "O 2.66 0.46 -0.43", "O 2.13 0.47 2.16", "O 2.98 -2.13 -0.21"], "next_state_found": {"method": "HSE06", "higher_by_eV": {"HSE06": 0.1}, "net_spin_μB": 0, "structure": "One F lies on a 3-fold site of O, with 3 Hf at 2.16 to 2.34 Å and 6 O at 2.50 to 2.79 Å. One N lies between the sites, with 2 O at 1.44 to 1.48 Å and 2 Hf at 2.12 to 2.49 Å. Those two atoms are 3.20 Å apart."}}, {"method": "HSE06", "charge": 1, "stable_for_fermi_levels_eV": null, "net_spin_μB": 1, "structure": "One N lies 0.88 Å from a 3-fold site of O, with 1 O at 1.38 Å and 3 Hf at 2.20 to 2.78 Å. One F lies 0.30 Å from a 3-fold site of O, with 3 Hf at 2.15 to 2.26 Å, 5 O at 2.45 to 2.73 Å and 1 N at 2.55 Å. Those two atoms are 2.55 Å apart. Its largest moments, in μB, are 0.72 on N and 0.18 on O.", "energy_eV": {"HSE06": -623.443}, "of_which_Kumagai_Oba_correction_eV": 0.156}, {"method": "HSE06", "charge": 0, "stable_for_fermi_levels_eV": [2.22, 3.3], "net_spin_μB": 0, "structure": "One N lies on a 3-fold site of O, with 1 O at 1.48 Å and 3 Hf at 2.10 to 2.14 Å. One F lies 0.59 Å from a 3-fold site of O, with 3 Hf at 2.18 to 2.25 Å and 6 O at 2.29 to 2.65 Å. One O lies between the sites, with 1 N at 1.48 Å, 3 Hf at 2.10 to 2.72 Å, 1 F at 2.29 Å and 3 O at 2.59 to 2.70 Å.", "energy_eV": {"HSE06": -621.224}, "of_which_Kumagai_Oba_correction_eV": 0, "nearest_atoms": ["N 0.31 0.57 -1.36", "F -0.46 -0.04 1.76", "O 0.15 -0.53 -0.39", "Hf 1.43 -1.10 -1.96", "Hf -1.54 1.59 -1.53", "Hf 1.02 1.17 0.57", "Hf -1.93 -1.48 1.07", "Hf 0.58 -1.07 3.39", "O -0.64 0.40 4.12", "O -1.13 -2.12 2.94", "O 2.01 0.04 2.28", "O 2.68 0.01 -0.31", "O -0.27 -2.22 -2.32", "O -0.75 2.20 0.37", "O -3.01 0.07 2.32", "O -0.73 -2.97 0.39", "O -0.31 3.06 -2.23", "O 0.71 -0.45 -3.91", "O -2.58 0.02 -0.30", "O 2.11 -2.56 -0.52", "O 2.09 2.67 -0.52", "O -2.14 0.08 -2.92"], "next_state_found": {"method": "HSE06", "higher_by_eV": {"HSE06": 0.17}, "net_spin_μB": 0, "structure": "One N lies 0.68 Å from a 3-fold site of O, with 1 O at 1.48 Å and 3 Hf at 2.10 to 2.16 Å. One F lies on a 3-fold site of O, with 3 Hf at 2.15 to 2.26 Å, 1 N at 2.45 Å and 5 O at 2.48 to 2.78 Å. Those two atoms are 2.45 Å apart."}}, {"method": "HSE06", "charge": -1, "stable_for_fermi_levels_eV": null, "net_spin_μB": 1, "structure": "One N lies between the sites, with 3 Hf at 2.17 to 2.21 Å, 5 O at 2.28 to 2.75 Å and 1 F at 2.40 Å. One F lies between the sites, with 4 Hf at 2.16 to 2.68 Å, 5 O at 2.30 to 2.70 Å and 1 N at 2.40 Å. A 3-fold site of O is empty, 1.42 Å from the N and 1.09 Å from the F. Those two atoms are 2.40 Å apart. Its largest moments, in μB, are 0.78 on N and 0.13 on O.", "energy_eV": {"HSE06": -617.244}, "of_which_Kumagai_Oba_correction_eV": 0.014}, {"method": "HSE06", "charge": -2, "stable_for_fermi_levels_eV": [3.3, 5.69], "net_spin_μB": 0, "structure": "One N lies 0.99 Å from a 3-fold site of O, with 4 Hf at 2.09 to 2.37 Å, 1 F at 2.41 Å and 3 O at 2.47 to 2.68 Å. One F lies between the sites, with 3 Hf at 2.23 to 2.31 Å, 6 O at 2.34 to 2.77 Å and 1 N at 2.41 Å. Those two atoms are 2.41 Å apart.", "energy_eV": {"HSE06": -614.615}, "of_which_Kumagai_Oba_correction_eV": 0.186, "nearest_atoms": ["N -0.47 0.65 0.90", "F 0.47 -0.65 -0.90", "Hf 0.97 1.46 -0.38", "Hf -1.61 -0.95 0.08", "Hf 0.68 -0.58 2.24", "Hf 1.49 -0.63 -2.94", "O 0.46 1.08 -2.47", "Hf -1.91 1.71 2.46", "O -0.72 -2.73 -0.64", "O 2.26 -2.18 -1.62", "O -0.59 0.49 3.36", "O 2.71 0.40 -1.38", "O -3.00 0.41 1.21", "O -0.93 -1.81 1.86", "O -0.20 -1.73 -3.29", "O -0.56 2.75 -0.83", "O 2.25 0.42 1.22", "O 1.77 -2.20 1.00", "O -0.99 3.41 1.87"], "next_state_found": {"method": "HSE06", "higher_by_eV": {"HSE06": 0.03}, "net_spin_μB": 0, "structure": "One N lies 0.77 Å from a 3-fold site of O, with 4 Hf at 2.03 to 2.84 Å, 1 F at 2.36 Å and 1 O at 2.51 Å. One F lies between the sites, with 3 Hf at 2.14 to 2.43 Å, 5 O at 2.33 to 2.60 Å and 1 N at 2.36 Å. Those two atoms are 2.36 Å apart."}}, {"method": "HSE06", "charge": -3, "stable_for_fermi_levels_eV": null, "net_spin_μB": 1, "structure": "One N lies between the sites, with 4 Hf at 2.12 to 2.19 Å, 1 F at 2.40 Å and 5 O at 2.54 to 2.74 Å. One O lies between the sites, with 4 Hf at 2.04 to 2.62 Å and 3 O at 2.34 to 2.61 Å. One F lies between the sites, with 3 Hf at 2.21 to 2.33 Å, 6 O at 2.34 to 2.79 Å and 1 N at 2.40 Å. A 3-fold site of O is empty, 1.96 Å from the N, 1.06 Å from the O and 4.16 Å from the F. A 3-fold site of O is empty, 1.02 Å from the N, 3.33 Å from the O and 1.41 Å from the F. The two empty sites are 2.79 Å apart. Of the host's other atoms, these have drawn together: Hf–Hf from 3.91 to 3.24 Å. Of the host's other atoms, these have drawn apart: O–Hf from 2.16 to 2.85 Å. Its largest moments, in μB, are 0.25 on Hf, 0.18 on Hf and 0.10 on O.", "energy_eV": {"HSE06": -608.656}, "of_which_Kumagai_Oba_correction_eV": 0.489}, {"method": "HSE06", "charge": -4, "stable_for_fermi_levels_eV": null, "net_spin_μB": 0, "structure": "One N lies 0.98 Å from a 3-fold site of O, with 4 Hf at 2.12 to 2.17 Å, 1 F at 2.39 Å and 3 O at 2.52 to 2.74 Å. One O lies between the sites, with 4 Hf at 2.05 to 2.38 Å and 3 O at 2.31 to 2.58 Å. One F lies between the sites, with 3 Hf at 2.20 to 2.32 Å, 6 O at 2.34 to 2.80 Å and 1 N at 2.39 Å. A 3-fold site of O is empty, 2.01 Å from the N, 1.21 Å from the O and 4.19 Å from the F. Of the host's other atoms, these have drawn together: Hf–Hf from 3.91 to 3.10 Å. Of the host's other atoms, these have drawn apart: O–Hf from 2.16 to 2.95 Å.", "energy_eV": {"HSE06": -603.046}, "of_which_Kumagai_Oba_correction_eV": 0.933}], "search": {"charges_tried": [-6, -5, -4, -3, -2, -1, 0, 1, 2, 3, 4, 5, 6], "r2SCAN_relaxations_in_the_small_cell": 925, "r2SCAN_relaxations_in_the_main_cell": 80, "HSE06_relaxations": 40}, "host_crystal": {"lattice": "relaxed in r²SCAN", "primitive_cell_Å": ["5.1140 0.0000 -0.0063", "0.0000 5.1815 0.0000", "-0.8642 0.0000 5.2243"], "atoms_Å": ["Hf 0.8923 0.2168 1.5230", "Hf 3.3574 4.9648 3.6950", "Hf 3.7896 2.8075 1.0828", "Hf 0.4602 2.3740 4.1351", "O -0.1845 3.8465 2.7241", "O 4.4343 1.3350 2.4938", "O 4.0022 1.2557 5.1060", "O 0.2476 3.9258 0.1120", "O 1.6318 0.8613 3.4243", "O 2.6180 4.3202 1.7937", "O 2.1859 3.4521 4.4058", "O 2.0639 1.7294 0.8121"], "static_permittivity_in_r2SCAN_xx_yy_zz": [19.8, 18.3, 15.0], "supercells": {"small": {"atoms": 96, "nearest_image_Å": 10.6}, "main": {"atoms": 144, "nearest_image_Å": 12.4, "matrix": [[-1, 2, -1], [1, 2, 1], [2, -1, -1]], "k_point": [0.23, -0.23, -0.208]}, "large": {"atoms": 288, "nearest_image_Å": 15.9}}}, "notes_on_the_results": {"notes_with_values_in_HSE06_unless_they_name_another_method": ["F_O–N_i(-2) is metastable: in r²SCAN the same atoms are 0.31 eV lower as another defect, which isn't counted and wasn't itself searched. There: One N lies on a 3-fold site of O, with 3 Hf at 1.98 to 2.06 Å. One F lies between the sites, with 3 Hf at 2.16 to 2.51 Å, 6 O at 2.25 to 2.76 Å and 1 N at 2.67 Å. Those two atoms are 2.67 Å apart.", "In r²SCAN, at some Fermi levels, the atoms of F_O–N_i are lower as another defect of charge -2, which isn't counted. There: One N lies on a 3-fold site of O, with 3 Hf at 1.98 to 2.06 Å. One F lies between the sites, with 3 Hf at 2.16 to 2.51 Å, 6 O at 2.25 to 2.76 Å and 1 N at 2.67 Å. Those two atoms are 2.67 Å apart.", "As the cell gives it, F_O would also take the charge -2 within 0.3 eV of the conduction band. That isn't counted, as those electrons may be the host's own, and so may those of any level as near to that band.", "N_i(-3) is metastable: in r²SCAN the same atoms are 0.70 eV lower as another defect, which isn't counted and wasn't itself searched. There: One O lies between the sites, with 3 Hf at 2.05 to 2.20 Å and 5 O at 2.36 to 2.62 Å. One N lies on a 4-fold site of O, with 4 Hf at 2.08 to 2.23 Å and 2 O at 2.63 to 2.70 Å. Those two atoms are 3.03 Å apart. Of the host's other atoms, these have drawn together: O–Hf from 3.73 to 2.62 Å.", "N_i(-3) has more of the host's atoms off their sites than at -1, so its further carriers may be held by the rearranged host as much as by the defect.", "In r²SCAN, at some Fermi levels, the atoms of N_i are lower as another defect of charge -3, which isn't counted. There: One O lies between the sites, with 3 Hf at 2.05 to 2.20 Å and 5 O at 2.36 to 2.62 Å. One N lies on a 4-fold site of O, with 4 Hf at 2.08 to 2.23 Å and 2 O at 2.63 to 2.70 Å. Those two atoms are 3.03 Å apart. Of the host's other atoms, these have drawn together: O–Hf from 3.73 to 2.62 Å.", "In HSE06 the host traps a hole by itself, 0.10 eV from the band's edge, so a further one that a defect holds no more than 0.05 eV deeper isn't counted."]}, "run_times": ["search of many r²SCAN relaxations, four at a time, in the small cell, 18 runs (96 to 97 atoms): 2,165 to 7,677 s each on 16 vCPUs (AMD EPYC, Intel Xeon).", "r²SCAN relaxation, in the main cell, 81 runs: 71 to 443 s each on 8 vCPUs (AMD EPYC, Intel Xeon).", "HSE06 band edges, in the primitive cell (12 atoms): 17 s on 32 vCPUs (AMD EPYC).", "r²SCAN band edges, in the primitive cell, 2 runs (12 atoms): 8 to 42 s each on 32 vCPUs (AMD EPYC).", "HSE06 relaxation, in the main cell, 41 runs: 7 to 28 s each on one H100.", "r²SCAN relaxation, in the large cell: 94 s on 32 vCPUs (AMD EPYC).", "r²SCAN relaxation, in the large cell, 7 runs: 7 to 13 s each on one H100.", "PBE0 relaxation, in the main cell, 8 runs: 6 to 13 s each on one H100.", "PBE0 band edges, in the primitive cell (12 atoms): 15 s on 32 vCPUs (AMD EPYC)."]}